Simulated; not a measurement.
{"material": "amorphous SiO₂/largely crystalline HfO₂ with an oxide layer of 50% Ba and 50% Sc", "family": "dipole layers between amorphous silica and largely crystalline hafnia", "design": {"dopant": "Sc", "codopant": "Ba", "share": 50}, "added_cations_1e14_per_cm2": {"Ba": 3.63, "Sc": 3.63}, "method": "Learned potentials made this structure. NEP89 quenched the two films, and PET-MAD relaxed them, and then, with every mass set to 25 u, melted the middle of the stack at 5000 K, held it at 3200 K for 4.5 ps, cooled it to 1400 K in 9 ps and then to 100 K, and relaxed it. r²SCAN at 500 eV (PAW, Γ point, dipole correction) then relaxed it for up to 12 steps, towards 0.12 eV/Å. Atoms tagged 0 stayed where the potentials put them, and those tagged 2 moved as one body. The undoped stacks' and crystalline oxides' values were calculated beforehand in the DFT code, with the same PAW files. A threshold shift is the vacuum step of a blank, which is the same stack with a layer of HfO₂, less this stack's.", "check_against_measurements": "This method missed its check: for six elements, differences between mean shifts were 0.32 V off, where 0.25 was allowed and predicting no change gives 0.44. That supports a large change's direction, and not its size. The other quantities are unchecked. No measured shift was compared for Ba. Measured with Sc alone, in other stacks: −0.05 V for a whole film of its oxide, with fixed charge taken out (Adachi et al., ECS Transactions 11(4), 157, 2007).", "limits": "There is no silicon channel, gate metal or fixed charge, and the layer was put at the interface by hand. The potentials have no explicit long-range electrostatics. PET-MAD's energies favour large dipoles more than r²SCAN's do, so it probably exaggerates differences between layers. The slab's free faces can set its gap. The melt's height is fixed by an assumed volume for each oxide, which the added thickness mostly repeats.", "note": "This is one small glass. Its step scatters from glass to glass by 0.6 to 1.2 V, depending on the layer, so only the mean of many is a prediction. A state's shares are as the DFT code divides it among the atoms, and another division would give other shares.", "zero_of_the_shifts": "The blank only adds HfO₂ to HfO₂, which should shift nothing, yet its vacuum step lies 0.26 ± 0.05 V from that of the stack with no layer, for an unknown cause. So the zero of these shifts is unsure by about that much, and those from the blank were mostly more negative than the measured ones.", "threshold_shift_of_all_cells_V": {"mean": -0.88, "standard_error": 0.081, "cells": 128, "mean_from_the_stack_with_no_layer": -0.615}, "r2SCAN": {"vacuum_step_hafnia_less_silica_eV": -0.234, "slab_gap_eV": 4.421, "highest_filled_state_shares": {"O": 0.95, "Si": 0.0, "Hf": 0.05, "Sc": 0.0, "Ba": 0.0}, "lowest_empty_state_shares": {"O": 0.69, "Si": 0.23, "Hf": 0.0, "Sc": 0.03, "Ba": 0.05}, "threshold_shift_V": -1.267, "largest_force_left_eV_per_angstrom": 0.106, "dopants": {"Ba": {"effective_coordination_number": 6.66, "oxygen_bond_angstrom": 2.781, "share_of_its_oxygens_on_Si": 0.81, "share_of_its_oxygens_on_Hf": 0.22}, "Sc": {"effective_coordination_number": 4.58, "oxygen_bond_angstrom": 2.042, "share_of_its_oxygens_on_Si": 0.5, "share_of_its_oxygens_on_Hf": 0.5}}, "Si_O_Si_bridges": 41, "oxygens_on_one_Si": 14, "O_O_bonds": 0}, "structure_from_the_learned_potentials": {"cell_angstrom": [10.5, 10.5, 29.0], "elements": "O Si O O O O Si O O O Si O O O Si O O Si O Si O Si O O O Si O Si Si O Si Si O O O O Si O O O O O Si O O O O O Si Si Si Si O O O O O O O O Si O O Si Si Si O O Si O Si O O Hf O Hf Hf Hf Hf O Hf O Hf Hf O O Hf O Hf O Hf O Hf O O Hf O O O Hf O Hf O O O O O O O O O O Hf O O O O O O O O O O O Hf Hf Hf O Hf O O Hf O O O O Hf O Hf O Hf O O O Sc O O Sc O Ba Ba O Ba O Sc O O O Ba O Sc O", "tags": "010100001001101001000101011101000010001111011110110101011011111010010011112211221221121212112222111112212221122121222111122212211112121112222121111111111111111111", "positions_angstrom": [[2.121, 7.28, 5.321], [6.752, 8.578, 9.986], [10.264, 1.556, 8.056], [3.948, 6.82, 16.136], [2.691, 8.242, 7.81], [8.355, 8.876, 6.875], [4.831, 10.38, 6.205], [0.05, 10.174, 6.095], [9.735, 3.134, 12.306], [6.27, 8.581, 8.443], [0.687, 0.964, 6.832], [3.405, 0.772, 10.021], [7.432, 2.224, 11.162], [10.127, 7.461, 5.692], [2.801, 1.91, 16.207], [0.096, 8.623, 8.108], [5.405, 4.219, 6.471], [5.066, 6.106, 10.221], [1.073, 3.748, 7.661], [0.381, 2.865, 8.815], [3.674, 9.359, 5.626], [9.106, 2.469, 11.024], [3.021, 3.514, 5.798], [7.6, 10.398, 12.69], [0.8, 4.905, 5.337], [5.807, 5.252, 13.015], [7.504, 6.226, 15.939], [5.507, 0.488, 15.393], [0.868, 6.426, 5.905], [7.212, 4.73, 13.633], [1.425, 3.586, 6.085], [3.498, 0.993, 8.427], [4.831, 1.484, 5.73], [4.603, 10.494, 7.797], [5.912, 5.286, 11.353], [6.742, 6.724, 6.714], [9.913, 8.779, 6.646], [4.023, 2.496, 8.029], [1.424, 2.386, 10.061], [3.496, 6.017, 10.563], [5.905, 2.124, 18.11], [9.268, 0.819, 10.769], [6.857, 8.356, 6.957], [8.041, 8.001, 10.717], [1.74, 0.267, 11.966], [9.603, 3.416, 9.694], [5.487, 6.71, 13.645], [1.055, 6.288, 7.523], [2.206, 6.777, 11.189], [8.279, 5.518, 14.651], [1.317, 7.613, 8.413], [1.604, 9.249, 12.644], [0.813, 2.128, 5.682], [2.319, 9.113, 14.084], [2.126, 0.716, 7.575], [3.246, 2.311, 12.171], [1.238, 1.576, 16.217], [6.137, 9.443, 5.961], [6.606, 10.189, 10.364], [1.204, 7.11, 9.926], [2.358, 1.472, 11.075], [4.738, 4.059, 13.375], [5.447, 7.684, 10.524], [5.452, 5.758, 7.084], [7.68, 0.575, 11.237], [3.242, 7.932, 6.293], [4.287, 6.706, 6.477], [5.09, 1.337, 13.945], [4.372, 2.923, 6.486], [5.309, 5.519, 8.691], [4.097, 2.594, 13.543], [0.109, 8.755, 12.469], [4.126, 2.317, 19.956], [7.636, 6.031, 18.246], [2.422, 3.64, 21.658], [4.172, 5.054, 22.144], [4.136, 6.203, 18.199], [9.506, 3.352, 19.418], [4.172, 10.302, 22.157], [5.926, 6.166, 21.864], [5.924, 8.664, 19.541], [9.421, 3.636, 21.662], [0.672, 5.052, 22.144], [2.375, 8.837, 19.576], [2.367, 5.023, 18.001], [2.422, 0.914, 21.861], [9.334, 8.664, 19.58], [4.171, 8.928, 23.629], [0.471, 0.604, 17.955], [7.668, 3.679, 23.617], [4.29, 0.907, 18.54], [5.86, 4.915, 18.048], [9.423, 2.386, 23.246], [2.421, 8.888, 21.674], [4.168, 3.682, 23.615], [0.673, 10.3, 22.157], [3.071, 2.761, 14.819], [7.61, 7.474, 19.75], [3.156, 2.569, 17.638], [0.64, 6.165, 18.283], [8.848, 6.744, 13.71], [7.674, 5.052, 22.147], [0.672, 6.486, 23.675], [7.67, 10.065, 19.989], [4.172, 1.243, 23.674], [5.919, 3.642, 21.66], [5.92, 8.89, 21.674], [0.826, 2.285, 19.26], [7.652, 4.808, 19.947], [0.673, 1.242, 23.676], [0.675, 3.681, 23.615], [9.167, 9.898, 17.898], [2.422, 7.633, 23.253], [4.147, 4.855, 19.949], [7.678, 6.486, 23.678], [9.422, 0.909, 21.866], [5.924, 0.914, 21.864], [0.517, 10.051, 19.898], [9.453, 4.839, 18.059], [5.858, 10.087, 18.118], [9.303, 1.923, 17.758], [9.423, 6.164, 21.86], [9.42, 8.886, 21.672], [4.172, 6.487, 23.673], [5.924, 3.518, 19.555], [7.671, 10.3, 22.159], [5.922, 2.39, 23.244], [9.323, 7.324, 17.944], [2.465, 3.542, 19.473], [7.748, 2.301, 19.737], [2.48, 10.466, 18.327], [2.423, 2.391, 23.243], [4.213, 10.024, 20.088], [2.421, 6.166, 21.859], [0.861, 9.489, 16.647], [5.507, 9.389, 15.08], [7.558, 0.895, 18.252], [7.672, 1.241, 23.679], [9.424, 7.632, 23.253], [0.672, 8.928, 23.629], [5.924, 7.635, 23.255], [0.616, 7.533, 19.767], [7.667, 8.926, 23.631], [4.188, 7.565, 19.688], [8.782, 8.719, 13.102], [0.725, 6.868, 16.103], [1.397, 5.901, 12.217], [2.246, 8.175, 16.0], [8.961, 9.463, 14.846], [4.858, 9.306, 12.592], [8.984, 1.779, 14.651], [2.611, 8.285, 11.694], [1.244, 4.861, 14.524], [5.987, 7.411, 17.775], [5.739, 7.42, 15.654], [0.702, 4.772, 19.977], [2.391, 7.576, 17.997], [4.06, 0.774, 16.224], [9.438, 5.821, 11.267], [9.356, 4.417, 15.045], [9.746, 8.468, 16.288], [6.882, 1.015, 16.004]]}, "structure_after_r2SCAN": {"cell_angstrom": [10.5, 10.5, 29.0], "elements": "O Si O O O O Si O O O Si O O O Si O O Si O Si O Si O O O Si O Si Si O Si Si O O O O Si O O O O O Si O O O O O Si Si Si Si O O O O O O O O Si O O Si Si Si O O Si O Si O O Hf O Hf Hf Hf Hf O Hf O Hf Hf O O Hf O Hf O Hf O Hf O O Hf O O O Hf O Hf O O O O O O O O O O Hf O O O O O O O O O O O Hf Hf Hf O Hf O O Hf O O O O Hf O Hf O Hf O O O Sc O O Sc O Ba Ba O Ba O Sc O O O Ba O Sc O", "tags": "010100001001101001000101011101000010001111011110110101011011111010010011112211221221121212112222111112212221122121222111122212211112121112222121111111111111111111", "positions_angstrom": [[2.121, 7.28, 5.321], [6.583, 8.794, 9.992], [10.264, 1.556, 8.056], [3.418, 7.378, 15.978], [2.691, 8.242, 7.81], [8.355, 8.876, 6.875], [4.831, 10.38, 6.205], [0.05, 10.174, 6.095], [9.223, 3.507, 12.136], [6.27, 8.581, 8.443], [0.687, 0.964, 6.832], [3.371, 0.817, 10.02], [7.129, 2.52, 10.71], [10.127, 7.461, 5.692], [2.373, 2.469, 15.985], [0.096, 8.623, 8.108], [5.405, 4.219, 6.471], [5.002, 6.259, 10.174], [1.073, 3.748, 7.661], [0.381, 2.865, 8.815], [3.674, 9.359, 5.626], [8.803, 2.742, 10.826], [3.021, 3.514, 5.798], [7.108, 10.831, 12.509], [0.8, 4.905, 5.337], [5.608, 5.626, 12.974], [7.116, 6.814, 15.878], [5.125, 0.962, 15.331], [0.868, 6.426, 5.905], [6.998, 5.227, 13.707], [1.425, 3.586, 6.085], [3.498, 0.993, 8.427], [4.831, 1.484, 5.73], [4.603, 10.494, 7.797], [5.898, 5.559, 11.34], [6.742, 6.724, 6.714], [9.913, 8.779, 6.646], [4.023, 2.496, 8.029], [1.391, 2.484, 10.029], [3.44, 6.117, 10.546], [5.414, 2.871, 17.898], [8.976, 1.063, 10.797], [6.857, 8.356, 6.957], [7.854, 8.383, 10.843], [1.609, 0.426, 11.855], [9.563, 3.506, 9.549], [5.108, 7.053, 13.542], [1.055, 6.288, 7.523], [2.16, 6.879, 11.205], [8.003, 6.211, 14.62], [1.317, 7.613, 8.413], [1.406, 9.405, 12.491], [0.813, 2.128, 5.682], [2.047, 9.427, 13.961], [2.126, 0.716, 7.575], [3.144, 2.548, 12.005], [0.79, 2.226, 15.973], [6.137, 9.443, 5.961], [6.353, 10.427, 10.138], [1.159, 7.128, 9.924], [2.31, 1.591, 11.009], [4.56, 4.402, 13.252], [5.28, 7.87, 10.464], [5.452, 5.758, 7.084], [7.319, 0.907, 11.032], [3.242, 7.932, 6.293], [4.287, 6.706, 6.477], [4.801, 1.734, 13.859], [4.372, 2.923, 6.486], [5.309, 5.519, 8.691], [3.853, 2.977, 13.398], [-0.059, 8.864, 12.248], [3.614, 3.102, 19.731], [7.147, 6.792, 18.095], [1.9, 4.441, 21.452], [3.65, 5.855, 21.938], [3.634, 6.941, 18.086], [9.003, 4.122, 19.229], [3.65, 11.102, 21.951], [5.404, 6.967, 21.658], [5.417, 9.422, 19.361], [8.898, 4.437, 21.456], [0.15, 5.852, 21.938], [1.873, 9.622, 19.397], [1.836, 5.748, 17.773], [1.899, 1.715, 21.655], [8.821, 9.452, 19.378], [3.648, 9.728, 23.423], [-0.026, 1.362, 17.768], [7.146, 4.479, 23.41], [3.808, 1.66, 18.353], [5.358, 5.656, 17.863], [8.9, 3.186, 23.04], [1.899, 9.689, 21.468], [3.646, 4.483, 23.409], [0.151, 11.1, 21.951], [2.721, 3.21, 14.556], [7.106, 8.26, 19.573], [2.691, 3.28, 17.344], [0.119, 6.946, 18.12], [8.326, 7.511, 13.687], [7.152, 5.853, 21.941], [0.149, 7.287, 23.469], [7.171, 10.852, 19.778], [3.65, 2.044, 23.468], [5.397, 4.442, 21.454], [5.397, 9.69, 21.468], [0.332, 3.064, 19.047], [7.143, 5.581, 19.763], [0.15, 2.042, 23.47], [0.152, 4.481, 23.408], [8.67, 10.665, 17.66], [1.9, 8.434, 23.047], [3.614, 5.63, 19.746], [7.155, 7.286, 23.471], [8.9, 1.71, 21.66], [5.402, 1.715, 21.657], [-0.004, 10.848, 19.688], [8.945, 5.599, 17.878], [5.354, 10.824, 17.929], [8.82, 2.697, 17.556], [8.901, 6.965, 21.653], [8.898, 9.686, 21.466], [3.65, 7.288, 23.467], [5.43, 4.265, 19.35], [7.148, 11.1, 21.953], [5.4, 3.19, 23.038], [8.819, 8.094, 17.769], [1.951, 4.297, 19.263], [7.244, 3.087, 19.522], [1.984, 11.25, 18.16], [1.901, 3.191, 23.037], [3.708, 10.801, 19.892], [1.898, 6.967, 21.653], [0.416, 10.195, 16.553], [5.133, 9.864, 15.029], [7.074, 1.643, 18.046], [7.15, 2.041, 23.473], [8.901, 8.433, 23.047], [0.15, 9.728, 23.423], [5.402, 8.436, 23.049], [0.109, 8.336, 19.58], [7.145, 9.727, 23.424], [3.7, 8.336, 19.552], [8.589, 9.332, 12.846], [0.254, 7.635, 16.005], [1.394, 6.063, 12.316], [1.805, 8.891, 15.922], [8.916, 10.274, 14.486], [4.638, 9.686, 12.485], [8.627, 2.544, 14.55], [2.491, 8.433, 11.64], [1.319, 5.566, 14.858], [5.458, 8.129, 17.596], [5.259, 7.88, 15.514], [0.195, 5.552, 19.778], [1.943, 8.295, 17.882], [3.622, 1.315, 16.078], [9.354, 6.131, 11.569], [9.262, 5.262, 14.828], [9.298, 9.241, 16.08], [6.494, 1.561, 15.902]]}, "run_times": ["melt and quench of 2 cells with the learned potential PET-MAD, 64 runs (162 atoms): 1,989 to 7,762 s each on 4 vCPUs (AMD EPYC, Intel Xeon).", "r²SCAN relaxation, 128 runs (162 atoms): 109 to 644 s each on 16 vCPUs (AMD EPYC, Intel Xeon).", "HSE06 single point, 4 runs (162 atoms): 524 to 730 s each on 16 vCPUs (AMD EPYC)."]}